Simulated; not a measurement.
{"formula": "Ti5VZn4", "space_group": "P4/mmm", "property": "plasma frequency and Fermi velocity", "method": {"name": "r²SCAN", "program": "The DFT code and BoltzTraP2 26.3.1", "known_error": "In our tests on 28 metals, its plasma frequencies missed the measured ones by 13% in the median and were mostly too high, most of all in the magnets Fe and FeSn, at 1.7 and 2.6 times the measured."}, "notes": ["BoltzTraP2 interpolated the bands from 3003 irreducible k-points. The sums over the Fermi surface are at 300 K, without spin–orbit coupling. The plasma frequency is Drude's, unscreened. All electrons are taken to have one mean free path λ, which isn't calculated. Correlations that make electrons heavier are left out.", "These are the figures of the magnetic order that is given, and can change much with that order.", "The remaining notes are on the crystal's structure and ground state.", "r²SCAN can give a metal moments that are too large, or that the real one lacks, and can choose the wrong order."], "values": {"plasma_frequency_eV": 1.48, "rms_fermi_velocity_1e5_m_per_s": 1.84, "resistivity_times_mean_free_path_1e-16_ohm_m2": 45.7, "lowest_plasma_frequency_eV": 1.07, "highest_plasma_frequency_eV": 1.65, "resistivity_times_mean_free_path_along_best_axis_1e-16_ohm_m2": 37.3, "resistivity_times_mean_free_path_along_worst_axis_1e-16_ohm_m2": 83.1}, "structure": {"cell": {"a": 3.136, "c": 15.666}, "sites": [["Ti", "1a", 0, 0, 0], ["Ti", "2g", 0, 0, 0.1984], ["Ti", "2g", 0, 0, 0.3988], ["V", "1d", 0.5, 0.5, 0.5], ["Zn", "2h", 0.5, 0.5, 0.0989], ["Zn", "2h", 0.5, 0.5, 0.2988]], "relaxed_in": "r²SCAN", "starting_structure": "a calculated one from the Alexandria database"}, "ground_state": {"method": "r²SCAN", "program": "dft", "energy_above_hull_meV_per_atom": 16, "magnetic_order": "antiferromagnetic"}, "notes_on_the_results": {"notes": ["The plasma frequency is 1.65 eV in the ab plane and 1.07 along c, with a root mean square of 1.48. On their own k-mesh, these sums have 0.38 states per eV and atom at the Fermi level.", "The resistivity times λ is 37.3 × 10⁻¹⁶ Ω m² in the ab plane and 83.1 along c, with a harmonic mean of 45.7.", "The remaining notes are on the crystal's structure and ground state.", "Against the structure on which the magnetic orders were first compared, the lowest one's relaxation shifts atoms by up to 0.07 Å."]}, "run_times": {"this_property": ["r²SCAN single point with band energies, 18 runs (20 atoms, 288 k-points, spin-polarised): from 32 s (bands at 40 k-points) to 3.7 min (bands at 320 k-points) on 16 vCPUs, summing to 27 min.", "BoltzTraP2, band interpolation and Boltzmann transport, 6 runs (20 atoms, 30 bands): from 4 s (40 irreducible k-points) to 81 s (3,003 irreducible k-points) on 4 vCPUs (Intel Xeon), summing to 2.0 min.", "Together these used 7.4 vCPU-hours."]}}